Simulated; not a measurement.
{"formula": "RbAg2F5", "space_group": "C2/c", "property": "a calculation that gave no result", "of": {"calculation": "a fit to the energies of spin orders", "settings": {"transition": "Néel"}}, "method": {"name": "a fit to the energies of spin orders, for the crystal as relaxed in r²SCAN", "program": "The DFT code for the ground state"}, "notes": ["The remaining notes are on the crystal's structure and ground state.", "r²SCAN can choose the wrong magnetic order, or give one to a crystal that really has none."], "caution": "Some of these results are doubtful; see the notes after them.", "structure": {"cell": {"a": 9.537, "b": 11.48, "c": 6.456, "beta": 126.37}, "sites": [["Rb", "4e", 0, 0.3387, 0.25], ["Ag", "4a", 0, 0, 0], ["Ag", "4c", 0.25, 0.25, 0], ["F", "4e", 0, 0.6777, 0.25], ["F", "8f", 0.163, 0.1316, 0.2305], ["F", "8f", 0.1923, 0.1205, 0.734]], "relaxed_in": "r²SCAN", "starting_structure": "a calculated one, made by putting other elements into a structure from the Materials Project or the Crystallography Open Database and relaxing it with the learned potential PET-OMat"}, "ground_state": {"method": "r²SCAN", "program": "dft", "energy_above_hull_meV_per_atom": 41, "magnetic_order": "antiferromagnetic"}, "notes_on_the_results": {"notes": ["Those differ slightly, which adds to the error of any difference between the runs, and can by itself fail a check.", "The calculation in r²SCAN gave no ordering temperature. The couplings were to be fitted to the energies of collinear orders. 14 runs were made, in cells of up to 32 atoms, of which 9 are left out, for moments that changed their sizes or directions. The k-meshes have 36 to 72 points. That leaves too few to fix the couplings, so there are no values. Spins that turn over or change size with their order don't follow a Heisenberg model.", "The remaining notes are on the crystal's structure and ground state.", "The crystal's relaxation moved far from the starting structure.", "The crystal's relaxation began in space group Imma with 16 atoms in the primitive cell, and didn't keep that symmetry.", "Against the structure on which the magnetic orders were first compared, the lowest one's relaxation strains the crystal by up to 5.5% and shifts atoms by up to 0.38 Å.", "Without a U, the gap in r²SCAN of a compound with moments on an open d shell can be several times too narrow."]}, "run_times": {"this_calculation": ["r²SCAN single point, 5 runs (spin-polarised): from 12 s (16 atoms, 72 k-points) to 32 s (32 atoms, 36 k-points) on 16 vCPUs, summing to 92 s.", "r²SCAN single point, 15 runs (spin-polarised): from 17 s (16 atoms, 72 k-points) to 14 min (32 atoms, 40 k-points) on 16 vCPUs, summing to 37 min.", "Together these used 10 vCPU-hours."]}}